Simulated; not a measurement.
{"property": "migration barrier of a dopant or an impurity", "host": "GaAs", "host_structure": "zinc-blende", "guest": "K", "defect": "interstitial K", "charge": 1, "unpaired_electrons": 0, "choice_of_charge": "Only this charge was tried. It needn't be the stable one at a given Fermi level.", "definition": "The highest point of the lowest path that was found on which the guest can travel without end in at least one direction, counted from the defect's lowest form (a form is a relaxed local minimum), at a fixed charge and spin. As for diffusion in equilibrium, the path needn't pass through that form, though a guest that starts there has to get out of it first. The guest may take a host atom's site while that atom stays beside it (within 3.3 Å for the lowest form, unless the path has a lower one, and about 4.7 Å on the way, or 0.3 Å more in the larger cell). It leaves out the energy to form the defect, and any trapping at others.", "method": "Plane-wave PAW DFT in our DFT code, on the host's r²SCAN lattice, with the supercell fixed and all atoms free. Forms were relaxed from many starts and joined by climbing-image elastic bands, in r²SCAN at 420 eV, in 64 sites with 2×2×2 k-points. The search then went on from its low forms and hops in 216 sites with one mean-value k-point. In all it took 42 relaxations and 16 bands in r²SCAN. r²SCAN's barrier is from single points on the deciding structures, at 520 eV with 2×2×2 k-points. HSE06's adds to each of those the change from r²SCAN to HSE06 in the 64-site cell, where both relaxed the forms and the bands. HSE06 had no search of its own. The barrier has no spin polarisation. Single points at 420 eV, with the searches' k-points, then tested the lowest form and the highest saddle against r²SCAN's triplet and, if that lay under 2.5 eV above, against a start with opposite spins. Warnings about magnetism can come from those. A charged cell has a uniform background, and no correction, which would nearly cancel in a barrier. There is no zero-point, thermal, spin–orbit or added dispersion term.", "known_errors": "Against measured barriers of interstitials, r²SCAN missed 13 in covalent semiconductors, mostly silicon, by 0.11 eV on average (at worst 0.75 too low); 5 of H, Li and He in TiO₂, SnO₂ and In₂O₃ by 0.42 eV on average (at worst 1.15 too low); and 10 loosely measured ones, most in nitrides, by 0.43 eV on average (at worst 1.15 too low). HSE06 did about as well. None was of a halogen or in HfO₂, ZrO₂ or Al₂O₃, and a measured barrier can include trapping or be along a harder direction. The search can miss a lower form or path. A second one, with other random starts and twice the effort, moved 3 of 97 barriers by over 0.1 eV. VASP, on the same structures, came within 0.02 eV of 18 r²SCAN barriers of closed-shell defects in hosts with a gap, on average, and 0.11 at worst.", "migration_barrier_eV": {"r2SCAN": 1.36, "HSE06": 1.33}, "r2SCAN_barrier_is_for_travel": "in all three dimensions", "directions": {"about": "These are r²SCAN's as relaxed, and those by extent count from form A. Directions and planes are in the conventional cell, and stand for their equivalents, which together may span more dimensions than one path does. All but the lowest had a lighter search, and so are upper bounds.", "r2SCAN_barriers_by_extent_of_travel_eV": {"in all three dimensions": 1.37}}, "path": {"about": "Structures and energies here are r²SCAN's as relaxed, before the final single points, and energies count from form A. A letter stands for all of a form's copies by symmetry, and a hop may be taken either way. Up to five of the lowest forms are listed, with those on the path. Other atoms than those named may lie well off their sites.", "forms": {"A": {"r2SCAN_energy_eV": 0.0, "is": "K between the sites. Nearest to the guest are 4 Ga at 2.73 Å and 6 As at 2.92 to 2.93 Å."}, "B": {"r2SCAN_energy_eV": 0.46, "is": "K between the sites. Nearest to the guest are 4 As at 2.67 to 2.68 Å and 6 Ga at 2.97 to 2.98 Å."}}, "hops": [{"hop": 1, "between": ["A", "A"], "largest_moves": "K by 4.0 Å", "r2SCAN_energies_along_it_eV": [0.0, 0.36, 1.14, 1.26, 1.36, 1.37, 1.29, 1.13, 0.56, 0.0], "is_the_highest": true}], "a_sequence_of_hops_that_repeats": [1], "at_the_highest_saddle": "Nearest to the guest are 1 Ga at 2.73 Å, 2 As at 2.80 to 2.90 Å, 2 Ga at 3.01 to 3.18 Å and 1 As at 3.31 Å."}, "r2SCAN_as_relaxed_by_sites_in_the_supercell_eV": {"64": 1.44, "216": 1.36, "64, for the larger cell's form and saddle": 1.44}, "structures": {"about": "The cells are the host's r²SCAN ones. The atoms are those within 4.5 Å of the guest, in Å from it, as r²SCAN relaxed them. The saddle needn't lie beside the lowest form.", "space_group": "F-43m (216)", "conventional_cell_ang": [[5.667, 0.0, 0.0], [0.0, 5.667, 0.0], [0.0, 0.0, 5.667]], "supercell_ang": [[0.0, 0.0, 17.001], [17.001, 0.0, 0.0], [0.0, 17.001, 0.0]], "lowest_form": ["K 0.00 0.00 0.00", "Ga -1.57 1.57 1.58", "Ga 1.57 -1.58 1.57", "Ga -1.57 -1.58 -1.57", "Ga 1.58 1.57 -1.57", "As 0.00 2.92 0.00", "As 2.92 0.00 0.00", "As 0.00 0.00 -2.92", "As 0.00 0.00 2.92", "As -2.93 0.00 0.00", "As 0.00 -2.93 0.00"], "highest_saddle": ["K 0.00 0.00 0.00", "Ga 1.26 -0.94 -2.23", "As -1.77 2.04 0.75", "As 2.19 -1.90 -0.13", "Ga -2.58 -0.15 1.55", "Ga 0.43 2.78 1.49", "As -0.93 -1.62 2.73", "Ga 0.51 -3.12 1.34", "As 1.90 1.19 2.72", "As -0.90 -1.71 -2.96", "Ga 3.39 -0.23 1.32", "As 2.00 1.22 -2.97", "Ga -2.42 2.68 -1.48", "As -3.75 -1.62 -0.04", "Ga -2.32 -3.08 -1.43", "Ga 0.49 -0.22 4.17", "As 1.90 4.02 -0.05", "Ga 3.37 2.61 -1.43"]}, "warnings_in_any_run_including_those_set_aside": {"cutoff_below_recommended": "The cutoff of 420 eV is below the recommended 500 eV.", "neb_end_point": "The last end point is at least 0.475 eV higher than another geometry on the same side of the energy maximum, so the barrier from this end point is underestimated.", "lost_moment": "An atom or the cell lost its initial magnetic moment."}, "run_times": ["a first look at one charge, with several r²SCAN relaxations side by side, in our DFT code (65 atoms): 609 s on 16 vCPUs (AMD EPYC).", "a stretch of the search, which is many r²SCAN relaxations and elastic bands, in our DFT code, 2 runs (65 atoms): 356 to 5,298 s each on 16 vCPUs (AMD EPYC).", "r²SCAN single point, in our DFT code, 2 runs (65 atoms): 64 to 77 s each on 16 vCPUs (AMD EPYC).", "a stretch of the search, which is many r²SCAN relaxations and elastic bands, in our DFT code (217 atoms): 2,713 s on 32 vCPUs (AMD EPYC).", "r²SCAN single point, at the higher cutoff and on the finer mesh, in our DFT code, 3 runs (217 atoms): 557 to 615 s each on 16 vCPUs (AMD EPYC).", "relaxations in r²SCAN and then in HSE06, in our DFT code (65 atoms): 363 s on 16 vCPUs (AMD EPYC).", "elastic bands in r²SCAN and then in HSE06, with their ends' relaxations, in our DFT code, 2 runs (65 atoms): 1,259 to 2,952 s each on 16 vCPUs (AMD EPYC).", "HSE06 single point, in our DFT code (65 atoms): 274 s on 16 vCPUs (AMD EPYC).", "r²SCAN single points that test a closed shell against spin-polarised states, in our DFT code (217 atoms): 764 s on 32 vCPUs (AMD EPYC).", "r²SCAN and HSE06 single points that test a closed shell against spin-polarised states, in our DFT code, 2 runs (65 atoms): 1,249 to 1,963 s each on 16 vCPUs (AMD EPYC)."]}